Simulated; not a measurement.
{"formula": "SrCaO2", "space_group": "I4_1/amd", "property": "electronic permittivity and Born charges", "method": {"name": "HSE06 perturbation theory, with the ions held, on the structure from r²SCAN", "program": "dft", "known_error": "In our tests of HSE06 on 19 crystals without moments, the electronic permittivity was typically 2% from the measured one, and at worst 35% too low."}, "notes": ["The indices and the reflectance, at normal incidence, hold well below the gap and above the vibrations, and the polarisability is by Clausius and Mossotti's relation.", "Tensors have x along a and y in the plane of a and b, and a Born tensor is that of the atom at its site's listed position, with a row for each direction of the field.", "The structure's stability wasn't tested in HSE06.", "The remaining notes are on the crystal's structure and ground state.", "The gap in r²SCAN is typically 20 to 30% too narrow, by our tests."], "caution": "The crystal's structure or ground state is in some doubt; see the notes after the results.", "values": {"electronic_permittivity": 3.36, "refractive_index": 1.83, "principal_refractive_indices": [1.833, 1.833, 1.833], "birefringence": 0.0, "reflectance_below_the_gap": 0.086, "electronic_polarisability_Å3_per_formula_unit": 6.52, "electronic_permittivity_tensor": [[3.36, 0, 0], [0, 3.36, 0], [0, 0, 3.36]], "born_charges_e": [{"site": "Sr", "mean": 2.42, "tensor": [[2.45, 0, 0], [0, 2.45, 0], [0, 0, 2.37]]}, {"site": "Ca", "mean": 2.29, "tensor": [[2.25, 0, 0], [0, 2.25, 0], [0, 0, 2.37]]}, {"site": "O", "mean": -2.36, "tensor": [[-2.26, 0, 0], [0, -2.44, 0], [0, 0, -2.37]]}]}, "structure": {"origin_choice": 2, "cell": {"a": 5, "c": 9.926}, "sites": [["Sr", "4a", 0, 0.75, 0.125], ["Ca", "4b", 0, 0.25, 0.375], ["O", "8e", 0, 0.25, 0.1351]], "relaxed_in": "r²SCAN", "starting_structure": "a calculated one from the Alexandria database"}, "ground_state": {"method": "r²SCAN", "program": "dft", "energy_above_hull_meV_per_atom": 35, "magnetic_order": "none"}, "notes_on_the_results": {"notes": ["The field's first k-mesh was too coarse, so HSE06's response is from a finer one.", "The remaining notes are on the crystal's structure and ground state.", "Another structure of this formula, one from Alexandria in space group R-3m, lies 6 meV per atom below the crystal."]}, "run_times": {"this_property": ["HSE06 single point (8 atoms, 16 k-points): 6 s on 16 vCPUs (AMD EPYC).", "HSE06 DFPT permittivity and Born charges with their ground state (8 atoms, 16 k-points): 96 s on 16 vCPUs (AMD EPYC).", "HSE06 DFPT permittivity and Born charges with their ground state (8 atoms, 75 k-points, 144-point k-mesh for the field's response in a reduced basis, 672-point k-mesh for the sum of the electric susceptibility, 3×3×3 k-mesh for the exact exchange in that response): 6.3 min on 32 vCPUs (AMD EPYC).", "Together these used 3.8 vCPU-hours."]}}